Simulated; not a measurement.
{"formula": "CuBr", "space_group": "F-43m", "property": "the electronic and static permittivities, Born charges and optical vibrations at Γ", "method": {"name": "the dielectric response, starting from the crystal as relaxed in HSE06", "program": "our DFT code", "run_in": "HSE06", "as_run": ["Our DFT code calculated the response to a field and the vibrations at Γ by perturbation theory in HSE06, for the relaxed crystal."], "by_quantity": ["birefringence: HSE06, of the electrons alone, at long wavelengths; in size", "refractive index: HSE06, of the electrons alone, at long wavelengths"], "in_general": "Perturbation theory gives the electronic permittivity and, except in most magnets, the Born charges. Where it can't take the ground state's functional, another stands in. Harmonic vibrations give the ions' part. Against measurements, r²SCAN's electronic permittivity was typically 5% off (HSE06's 2%), at worst 31% high or 66% low, and the top frequency 3%. Across 120 crystals, r²SCAN's static permittivity was typically 4% off below 20, and 21% above. Our DFT code gives the electrons' response and force constants. A repeat uses VASP. Our own scripts take slopes where runs give only forces or Berry phases, impose symmetry and sum rules, find the modes, and apply Gonze and Lee's formulas."}, "notes": ["Our DFT code calculated the response to a field and the vibrations at Γ by perturbation theory in HSE06, for the relaxed crystal."], "values": {"electronic_permittivity": 4.16, "static_permittivity": 6.6, "refractive_index": 2.04, "birefringence": 0, "lowest_optical_vibration_at_Γ_in_cm⁻¹": 126, "highest_vibration_at_Γ_without_the_longitudinal_shift_in_cm⁻¹": 126, "highest_vibration_at_Γ_with_the_longitudinal_shift_in_cm⁻¹": 158}, "structure": {"cell": {"a": 5.731}, "sites": [["Cu", "4a", 0, 0, 0], ["Br", "4c", 0.25, 0.25, 0.25]], "relaxed_in": "HSE06", "starting_structure": "a measured one from the Crystallography Open Database"}, "notes_on_the_results": {"notes": ["Electronic permittivity ε∞, with the ions held: 4.16. Well below the gap and above the vibrations, the mean gives a refractive index of 2.040.", "Born charges in e, as means over directions: Cu +1.13, Br −1.13.", "Static permittivity, with the ions free and the cell held: 6.57. The ions' part comes from the vibration at 126 cm⁻¹, whose kinetic energy is 56% Cu and 44% Br.", "Optical vibrations at Γ, without the longitudinal shift, in cm⁻¹: 126* (×3). Those marked * are infrared-active. With the field that a long polar wave brings, the highest frequency in any direction is 158 cm⁻¹."]}, "run_times": {"this_calculation": ["Our DFT code, HSE06 DFPT Γ-point phonons with their ground state (2 atoms, 8×8×8 k-mesh): 49 s on 16 vCPUs (Intel Xeon).", "Our DFT code, HSE06 single point (2 atoms, 6×6×6 k-mesh): 5 s on 16 vCPUs (Intel Xeon).", "Our DFT code, HSE06 DFPT permittivity and Born charges with their ground state (2 atoms, 6×6×6 k-mesh, 6×6×6 k-mesh for the field's response in a reduced basis, 3×3×3 k-mesh for the exact exchange in that response): 1.9 min on 16 vCPUs (Intel Xeon).", "Together these used 44 vCPU-minutes."]}}